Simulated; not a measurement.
{"formula": "CaYbAt4", "space_group": "P2/m", "property": "Bader charges", "method": {"name": "r²SCAN+rVV10, with Bader's analysis of the density", "program": "our DFT code", "known_error": "In our tests on over 100 crystals, our DFT code's and VASP's mean charges of an element differed by 0.01 e in the median, and by about 0.3 e at most, in perchlorates, where our DFT code's match a calculation with all the electrons."}, "notes": ["A Bader charge is not an oxidation state: in a salt it's usually smaller, and in an alloy it also counts how the atoms share the space.", "Our own script averages the atoms' charges, and gives any maximum of the density on a bond between two like atoms of a non-metal or metalloid to those atoms.", "The values leave out spin–orbit coupling.", "The remaining notes are on the crystal's structure and ground state.", "Nearly all the compounds of At from which the hull is built are copies of like elements' compounds, so a missing competing phase is likelier than usual.", "r²SCAN binds trivalent Yb too weakly, by about 0.6 eV for each Yb atom beyond its usual error, and divalent YbCl₂ by 0.4, in our tests against measurement. It also puts Yb's filled 4f levels too high, which narrows the gap of a compound of divalent Yb or closes it. Spin–orbit coupling, left out unless a result names it, is strong in At. In our r²SCAN tests it raised four astatides' formation energies by 0.2 eV per At atom, lowered KAtF₄'s by as much, and narrowed the astatides' gaps by up to 0.9 eV.", "The ground state's two gaps alone don't show whether spin–orbit coupling has inverted the bands.", "With spin–orbit coupling a gap in r²SCAN+rVV10 is usually too narrow, unless the bands are inverted, so it needn't be nearer the real one than the gap without."], "caution": "The crystal's structure or ground state is in some doubt; see the notes after the results.", "structure": {"cell": {"a": 7.216, "b": 4.52, "c": 7.83, "beta": 90.01}, "sites": [["Ca", "1a", 0, 0, 0], ["Yb", "1f", 0, 0.5, 0.5], ["At", "2m", 0.2602, 0, 0.3346], ["At", "2n", 0.2607, 0.5, 0.8321]], "relaxed_in": "r²SCAN+rVV10", "starting_structure": "a guess, made by putting other elements into another crystal's structure, with its cell estimated from like compounds, by learned potentials and a fit to DFT's volumes"}, "values": {"mean_charges_e": {"Ca": 1.48, "Yb": 1.43, "At": -0.73}, "mean_basin_volumes_Å3": {"Ca": 15.0, "Yb": 18.7, "At": 55.2}}, "ground_state": {"method": "r²SCAN+rVV10", "program": "our DFT code", "energy_above_hull_meV_per_atom": 0, "magnetic_order": "none"}, "notes_on_the_results": {"notes": ["The remaining notes are on the crystal's structure and ground state.", "One compound that might be among its lowest competing phases, Yb₆At₁₃ (structure by analogy, space group P-1, with 38 atoms in its primitive cell), went uncalculated, so the energy above the hull may be too low.", "At its size, the gap in r²SCAN+rVV10 is typically 20 to 40% too narrow, by our tests, and can be under half the real one."]}, "run_times": {"this_property": ["Our DFT code, r²SCAN+rVV10 single point with Bader charges (6 atoms, 144 k-points): 70 s on 4 vCPUs (Intel Xeon)."]}}